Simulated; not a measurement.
{"formula": "GdAgGe", "space_group": "P-62m", "property": "surface energy and work function", "of": {"face": "(1 1 -2 1)", "terminations": ["AgGe, with Gd at 0.47 Å beneath it as cut", "2 Ge, with 2 Gd at 0.23 Å beneath it as cut"]}, "method": {"name": "r²SCAN on a slab", "program": "dft", "known_error": "In our r²SCAN tests on four faces of Fe and Ni, work functions were 0.25 to 1.0 eV too low, and Fe's mean surface energy matched measurement; other magnets' are untested."}, "notes": ["The slab was started in the crystal's magnetic order, and no other was tried at the face.", "The surface stress is rough: in our test on one face of a metal, it went from 0.8 to 1.9 N/m with the mesh and the thickness.", "The moments are sizes, for each element's outermost atoms, however deep those lie. Each is within a sphere whose radius is about 0.4 of its atom's shortest bond, so a change in that bond at the face changes the value by that alone.", "The cut breaks 13.0 Gd–Ag (3.21 to 3.36 Å), 10.1 Gd–Ge (2.99 to 3.03 Å), 7.2 Ag–Ge (2.75 to 2.78 Å), 5.8 Gd–Gd (3.75 Å) and 2.9 Ag–Ag (3.11 Å) bonds per nm², for the two new faces together.", "The slab's two sides differ, so its energy and stress are their means, and any pair of numbers is in the order of the terminations.", "The slab is bare and stoichiometric. A learned potential (PET-OMat, with Tb for Gd) chose its cut and starting positions, from which r²SCAN relaxed it, with its middle held. A reconstruction may have been missed, and no other thickness was tried.", "The remaining notes are on the crystal's structure and ground state.", "r²SCAN can choose the wrong magnetic order in a metal."], "caution": "The crystal's structure or ground state is in some doubt; see the notes after the results.", "structure": {"cell": {"a": 7.19, "c": 4.241}, "sites": [["Gd", "3f", 0.4153, 0, 0], ["Ag", "3g", 0.7502, 0, 0.5], ["Ge", "1a", 0, 0, 0], ["Ge", "2d", "1/3", "2/3", 0.5]], "relaxed_in": "r²SCAN", "starting_structure": "a measured one from the Crystallography Open Database", "slab": {"atoms": 72, "thickness_A": 11.0, "surface_cell": {"a": 11.12, "b": 12.45, "gamma": 90.0}}}, "values": {"mean_surface_energy_J_per_m2": 1.18, "work_function_eV": [3.78, 3.94], "mean_tensile_surface_stress_averaged_over_directions_N_per_m": 0.9, "outer_atoms_move_out_from_slab_middle_A": [{"Ge": -0.06, "Ag": -0.22}, {"Ge": -0.01}], "moment_within_spheres_of_topmost_atoms_μB": [{"Gd": 7.14}, {"Gd": 7.08}], "their_moment_within_spheres_in_the_crystal_μB": [{"Gd": 7.09}, {"Gd": 7.09}]}, "ground_state": {"method": "r²SCAN", "program": "dft", "energy_above_hull_meV_per_atom": 0, "magnetic_order": "antiferromagnetic", "kind_of_order_is_decided_in_this_method": false}, "notes_on_the_results": {"notes": ["The remaining notes are on the crystal's structure and ground state.", "Learned potentials relaxed some other structures of this formula and put them higher, and DFT didn't calculate them, so one may still be lower.", "The magnetic order is undecided, since the lowest states are too close to rank with confidence."]}, "run_times": {"this_property": ["The learned potential PET-OMat, first guess at the structure, which DFT may not use (18 atoms): 13 s on 4 vCPUs (AMD EPYC).", "The learned potential PET-OMat, screening and relaxations of candidate slabs, 3 runs (at most 96 atoms): from 40 s (1 face) to 3.4 min (10 faces) on 16 vCPUs (AMD EPYC), summing to 4.8 min.", "r²SCAN relaxation in a fixed cell, 5 runs (spin-polarised, cell with vacuum): from 87 s (18 atoms, 54 k-points, 4 steps) to 7.3 min (54 atoms, 18 k-points, 5 steps) on 16 vCPUs, summing to 24 min.", "r²SCAN single point, 9 runs (spin-polarised): from 1.7 min (18 atoms, 104 k-points, cell with vacuum) to 11 min (72 atoms, 25 k-points, cell with vacuum) on 16 vCPUs (AMD EPYC), summing to 43 min.", "Together these used 19 vCPU-hours.", "These runs were for 5 cuts of its faces together."]}}